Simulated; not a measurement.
{"series": "β-hydride elimination, as the top layers change (reaction: Ga(C₂H₅)₂* → GaH(C₂H₅)* + C₂H₄(g); crystal: Si; face: (001)-2×1; cover of the other sites: H; site: the two atoms of one dimer; other atom's group: H)", "what_changes": "the top layers", "about": "These values are gathered from the members' own records, and the series may have further members that aren't given here. A pair of members is compared in the methods that have both. The methods disagree on it if two put it in opposite orders, each by more than any stated margin, and it's otherwise too close to tell if one is within that margin. Signs are counted likewise. A percentage is null where the mean size is within the margin. Agreement between methods doesn't show that they're right.", "quantities": [{"quantity": "the largest rise on the whole way from the reactants to the products, any desorption included, in eV", "methods_and_checks": ["Plane-wave PAW DFT on slabs in VASP 6.6.1, with no zero-point terms. A learned potential proposed the structures, r²SCAN+rVV10 converged them, and any other method is a single point on those. Too few measurements were found to check this sort of step. Against 2 barriers to ethylene's leaving from ethyl groups on Si(001), with and without Ge, with zero-point terms added and the lowest of our mechanisms for each, r²SCAN+rVV10 was off by 0.06 eV on average (3% of their mean size), and too high in 1. On the same structures the error was 0.17 eV (9%) in HSE06-D3(BJ), 0.16 eV (8%) in rev-vdW-DF2, 0.59 eV (31%) in RPBE. Both references rest on desorption peaks with an assumed prefactor, and are uncertain by about 15%. These checks, and any counts of repeated searches, are from calculations in our DFT code, another code. On our DFT code's structures for 81 cases, VASP's barriers and energies differed from that code's by a mean 0.016 eV in r²SCAN+rVV10 (1.4% of their mean size), by 0.009 eV or less in HSE06-D3(BJ) and RPBE (under 1%), and by 0.031 eV in rev-vdW-DF2 (3%). In the 38 quickest of 64 cases that were repeated whole, r²SCAN+rVV10's values differed by a median 0.013 eV (1%). But three of those searches ended with another path or site, and had values up to fourfold, or 1.5 eV, apart. RPBE has no dispersion term, so can put a state that dispersion binds, as it does a large adsorbed molecule, far too high. The methods' agreement is therefore also counted without it. A value “on a cluster” is a hybrid's on the slab, corrected to the named method on a cluster that is cut from it, and so isn't independent of that hybrid's."], "members": [{"member": "the crystal's own, at the two atoms of one dimer (Si–Ga(C₂H₅)₂ and Si–H)", "r²SCAN+rVV10": 1.53, "CCSD(T) on a cluster": 1.52, "HSE06-D3(BJ)": 1.6, "rev-vdW-DF2": 1.4, "RPBE": 1.39, "ωB97M-V on a cluster": 1.54}, {"member": "with its top layer of Ge, at the two atoms of one dimer (Ge–Ga(C₂H₅)₂ and Ge–H)", "r²SCAN+rVV10": 1.48, "CCSD(T) on a cluster": 1.48, "HSE06-D3(BJ)": 1.55, "rev-vdW-DF2": 1.35, "RPBE": 1.36, "ωB97M-V on a cluster": 1.5}], "agreement": {"margin": 0.03, "all methods but CCSD(T) on a cluster and RPBE and ωB97M-V on a cluster": {"on_each_member's_sign": {"agree": 2, "disagree": 0}, "on_each_pair's_order": {"agree": 1, "disagree": 0}}, "all methods": {"on_each_member's_sign": {"agree": 2, "disagree": 0}, "on_each_pair's_order": {"agree": 0, "disagree": 0, "too_close_to_tell": 1}}, "HSE06-D3(BJ) against r²SCAN+rVV10": {"on_each_member's_sign": {"agree": 2, "disagree": 0}, "on_each_pair's_order": {"agree": 1, "disagree": 0}, "mean_difference": 0.07, "mean_absolute_difference_as_percent_of_the_mean_size": 4.7, "mean_absolute_difference_in_changes_between_members_as_percent_of_their_mean_size": 0.0}, "rev-vdW-DF2 against r²SCAN+rVV10": {"on_each_member's_sign": {"agree": 2, "disagree": 0}, "on_each_pair's_order": {"agree": 1, "disagree": 0}, "mean_difference": -0.13, "mean_absolute_difference_as_percent_of_the_mean_size": 8.6, "mean_absolute_difference_in_changes_between_members_as_percent_of_their_mean_size": 0.0}, "CCSD(T) on a cluster against r²SCAN+rVV10": {"on_each_member's_sign": {"agree": 2, "disagree": 0}, "on_each_pair's_order": {"agree": 1, "disagree": 0}, "mean_difference": -0.005, "mean_absolute_difference_as_percent_of_the_mean_size": 0.3, "mean_absolute_difference_in_changes_between_members_as_percent_of_their_mean_size": 20.0}, "RPBE against r²SCAN+rVV10": {"on_each_member's_sign": {"agree": 2, "disagree": 0}, "on_each_pair's_order": {"agree": 0, "disagree": 0, "too_close_to_tell": 1}, "mean_difference": -0.13, "mean_absolute_difference_as_percent_of_the_mean_size": 8.6, "mean_absolute_difference_in_changes_between_members_as_percent_of_their_mean_size": 40.0}, "ωB97M-V on a cluster against r²SCAN+rVV10": {"on_each_member's_sign": {"agree": 2, "disagree": 0}, "on_each_pair's_order": {"agree": 1, "disagree": 0}, "mean_difference": 0.015, "mean_absolute_difference_as_percent_of_the_mean_size": 1.0, "mean_absolute_difference_in_changes_between_members_as_percent_of_their_mean_size": 20.0}}}, {"quantity": "the reaction energy, in eV", "methods_and_checks": ["Plane-wave PAW DFT on slabs in VASP 6.6.1, with no zero-point terms. A learned potential proposed the structures, r²SCAN+rVV10 converged them, and any other method is a single point on those. Too few measurements were found to check this sort of step. Against 2 barriers to ethylene's leaving from ethyl groups on Si(001), with and without Ge, with zero-point terms added and the lowest of our mechanisms for each, r²SCAN+rVV10 was off by 0.06 eV on average (3% of their mean size), and too high in 1. On the same structures the error was 0.17 eV (9%) in HSE06-D3(BJ), 0.16 eV (8%) in rev-vdW-DF2, 0.59 eV (31%) in RPBE. Both references rest on desorption peaks with an assumed prefactor, and are uncertain by about 15%. These checks, and any counts of repeated searches, are from calculations in our DFT code, another code. On our DFT code's structures for 81 cases, VASP's barriers and energies differed from that code's by a mean 0.016 eV in r²SCAN+rVV10 (1.4% of their mean size), by 0.009 eV or less in HSE06-D3(BJ) and RPBE (under 1%), and by 0.031 eV in rev-vdW-DF2 (3%). In the 38 quickest of 64 cases that were repeated whole, r²SCAN+rVV10's values differed by a median 0.013 eV (1%). But three of those searches ended with another path or site, and had values up to fourfold, or 1.5 eV, apart. RPBE has no dispersion term, so can put a state that dispersion binds, as it does a large adsorbed molecule, far too high. The methods' agreement is therefore also counted without it. A value “on a cluster” is a hybrid's on the slab, corrected to the named method on a cluster that is cut from it, and so isn't independent of that hybrid's."], "members": [{"member": "the crystal's own, at the two atoms of one dimer (Si–Ga(C₂H₅)₂ and Si–H)", "r²SCAN+rVV10": 1.48, "CCSD(T) on a cluster": 1.39, "HSE06-D3(BJ)": 1.56, "rev-vdW-DF2": 1.35, "RPBE": 0.84, "ωB97M-V on a cluster": 1.41}, {"member": "with its top layer of Ge, at the two atoms of one dimer (Ge–Ga(C₂H₅)₂ and Ge–H)", "r²SCAN+rVV10": 1.48, "CCSD(T) on a cluster": 1.38, "HSE06-D3(BJ)": 1.55, "rev-vdW-DF2": 1.35, "RPBE": 0.96, "ωB97M-V on a cluster": 1.4}], "agreement": {"margin": 0.03, "all methods but CCSD(T) on a cluster and RPBE and ωB97M-V on a cluster": {"on_each_member's_sign": {"agree": 2, "disagree": 0}, "on_each_pair's_order": {"agree": 0, "disagree": 0, "too_close_to_tell": 1}}, "all methods": {"on_each_member's_sign": {"agree": 2, "disagree": 0}, "on_each_pair's_order": {"agree": 0, "disagree": 0, "too_close_to_tell": 1}}, "HSE06-D3(BJ) against r²SCAN+rVV10": {"on_each_member's_sign": {"agree": 2, "disagree": 0}, "on_each_pair's_order": {"agree": 0, "disagree": 0, "too_close_to_tell": 1}, "mean_difference": 0.075, "mean_absolute_difference_as_percent_of_the_mean_size": 5.1, "mean_absolute_difference_in_changes_between_members_as_percent_of_their_mean_size": null}, "rev-vdW-DF2 against r²SCAN+rVV10": {"on_each_member's_sign": {"agree": 2, "disagree": 0}, "on_each_pair's_order": {"agree": 0, "disagree": 0, "too_close_to_tell": 1}, "mean_difference": -0.13, "mean_absolute_difference_as_percent_of_the_mean_size": 8.8, "mean_absolute_difference_in_changes_between_members_as_percent_of_their_mean_size": null}, "CCSD(T) on a cluster against r²SCAN+rVV10": {"on_each_member's_sign": {"agree": 2, "disagree": 0}, "on_each_pair's_order": {"agree": 0, "disagree": 0, "too_close_to_tell": 1}, "mean_difference": -0.095, "mean_absolute_difference_as_percent_of_the_mean_size": 6.4, "mean_absolute_difference_in_changes_between_members_as_percent_of_their_mean_size": null}, "RPBE against r²SCAN+rVV10": {"on_each_member's_sign": {"agree": 2, "disagree": 0}, "on_each_pair's_order": {"agree": 0, "disagree": 0, "too_close_to_tell": 1}, "mean_difference": -0.58, "mean_absolute_difference_as_percent_of_the_mean_size": 39.2, "mean_absolute_difference_in_changes_between_members_as_percent_of_their_mean_size": null}, "ωB97M-V on a cluster against r²SCAN+rVV10": {"on_each_member's_sign": {"agree": 2, "disagree": 0}, "on_each_pair's_order": {"agree": 0, "disagree": 0, "too_close_to_tell": 1}, "mean_difference": -0.075, "mean_absolute_difference_as_percent_of_the_mean_size": 5.1, "mean_absolute_difference_in_changes_between_members_as_percent_of_their_mean_size": null}}}]}